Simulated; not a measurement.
{"formula": "PdH", "space_group": "Fm-3m", "property": "formation and cohesive energy", "units": {"formation energy": "eV per atom", "cohesive energy": "eV per atom"}, "notes": ["The measured volume is a single paper's, mostly at room temperature, and other papers' can differ from it by 1 or 2%.", "These energies are for 0 K, without zero-point motion, and without spin–orbit coupling unless their method names it.", "The starting structure is a measured one from the Crystallography Open Database, with 2 atoms in the primitive cell.", "A method without structure_from relaxed the crystal itself. Its time sums all of its runs on this crystal, with any search of magnetic orders. A method with structure_from starts from that ground state, whose runs its time leaves out, and so does one with relaxed_again_from, which then relaxes the crystal by its own method. Runs on elements and free atoms, which many crystals share, are mostly left out too. Machines differ, so like runs' times can differ severalfold. K-points are counted before symmetry."], "calculated": {"the local density approximation": [{"method": "LDA", "program": "our DFT code", "notes": ["Its PAW files were made for PBE, and in tests two programs' LDA formation energies typically differed by 0.01 eV per atom, and by 0.02 in oxides."], "values": {"formation energy": -0.233}, "volume_above_measured_percent": -3.3, "vCPU_hours": 0.033, "longest_run": "Our DFT code, LDA single point (2 atoms, 8×8×8 k-mesh, spin-polarised): 6 s on 4 vCPUs (Intel Xeon)"}], "GGAs": [{"method": "AM05", "program": "VASP 6.6.1", "notes": ["H₂ and N₂ may have been run in smaller boxes in this functional, which moves their energies by about 4 and 3 meV per atom."], "values": {"formation energy": -0.135}, "volume_above_measured_percent": -1.4}, {"method": "BLYP", "program": "our DFT code", "notes": ["Its formation energy is from fcc Pd (space group Fm-3m, ferromagnetic in BLYP, unlike the real metal) and H₂ molecules."], "values": {"formation energy": 0.094}, "volume_above_measured_percent": 9.9, "vCPU_hours": 0.042, "longest_run": "Our DFT code, BLYP relaxation (2 atoms, 17×17×17 k-mesh, 5 steps): 9 s on 4 vCPUs (Intel Xeon)"}, {"method": "PBE", "program": "our DFT code", "values": {"formation energy": -0.061}, "volume_above_measured_percent": 3.5, "vCPU_hours": 0.038, "longest_run": "Our DFT code, PBE relaxation (2 atoms, 23×23×23 k-mesh, 4 steps): 11 s on 4 vCPUs (Intel Xeon)"}, {"method": "PBEsol", "program": "our DFT code", "values": {"formation energy": -0.163}, "volume_above_measured_percent": -1.0, "vCPU_hours": 0.038, "longest_run": "Our DFT code, PBEsol single point (2 atoms, 8×8×8 k-mesh, spin-polarised): 7 s on 4 vCPUs (Intel Xeon)"}, {"method": "revPBE", "program": "our DFT code", "values": {"formation energy": 0.007}, "volume_above_measured_percent": 5.2, "vCPU_hours": 0.049, "longest_run": "Our DFT code, revPBE relaxation (2 atoms, 17×17×17 k-mesh, 5 steps): 11 s on 4 vCPUs (Intel Xeon)", "notes_on_the_results": {"notes": ["Its formation energy is from fcc Pd (space group Fm-3m, ferromagnetic in revPBE, unlike the real metal) and H₂ molecules."]}}, {"method": "RPBE", "program": "our DFT code", "notes": ["Its formation energy is from fcc Pd (space group Fm-3m, ferromagnetic in RPBE, unlike the real metal) and H₂ molecules."], "values": {"formation energy": 0.017}, "volume_above_measured_percent": 5.9, "vCPU_hours": 0.044, "longest_run": "Our DFT code, RPBE relaxation (2 atoms, 11,664 k-points, 5 steps): 11 s on 4 vCPUs (Intel Xeon)"}], "GGAs with dispersion forces": [{"method": "BEEF-vdW", "program": "VASP 6.6.1", "values": {"formation energy": 0.051}, "volume_above_measured_percent": 5.7, "notes_on_the_results": {"notes": ["Its formation energy is from fcc Pd (space group Fm-3m, ferromagnetic in BEEF-vdW, unlike the real metal) and H₂ molecules."]}}, {"method": "optB86b-vdW", "program": "VASP 6.6.1", "values": {"formation energy": -0.056}, "volume_above_measured_percent": 1.5, "notes_on_the_results": {"notes": ["Its formation energy is from fcc Pd (space group Fm-3m, ferromagnetic in optB86b-vdW, unlike the real metal) and H₂ molecules."]}}, {"method": "optB88-vdW", "program": "VASP 6.6.1", "values": {"formation energy": -0.008}, "volume_above_measured_percent": 3.9, "notes_on_the_results": {"notes": ["Its formation energy is from fcc Pd (space group Fm-3m, ferromagnetic in optB88-vdW, unlike the real metal) and H₂ molecules."]}}, {"method": "PBE+D3", "program": "our DFT code", "values": {"formation energy": -0.114}, "volume_above_measured_percent": -0.5, "vCPU_hours": 0.047, "longest_run": "Our DFT code, PBE+D3 relaxation (2 atoms, 17×17×17 k-mesh, 5 steps): 11 s on 4 vCPUs (Intel Xeon)"}, {"method": "rev-vdW-DF2", "program": "VASP 6.6.1", "values": {"formation energy": -0.049}, "volume_above_measured_percent": 1.8, "notes_on_the_results": {"notes": ["Its formation energy is from fcc Pd (space group Fm-3m, ferromagnetic in rev-vdW-DF2, unlike the real metal) and H₂ molecules."]}}, {"method": "revPBE+D3", "program": "our DFT code", "values": {"formation energy": -0.108}, "volume_above_measured_percent": -2.7, "vCPU_hours": 0.031, "longest_run": "Our DFT code, revPBE+D3 single point (2 atoms, 8×8×8 k-mesh, spin-polarised): 6 s on 4 vCPUs (Intel Xeon)"}, {"method": "rVV10", "program": "VASP 6.6.1", "values": {"formation energy": -0.011}, "volume_above_measured_percent": 6.3, "notes_on_the_results": {"notes": ["Its formation energy is from fcc Pd (space group Fm-3m, ferromagnetic in rVV10, unlike the real metal) and H₂ molecules."]}}, {"method": "vdW-DF-cx", "program": "VASP 6.6.1", "values": {"formation energy": -0.076}, "volume_above_measured_percent": -0.1}, {"method": "vdW-DF2", "program": "VASP 6.6.1", "values": {"formation energy": 0.147}, "volume_above_measured_percent": 14.7, "notes_on_the_results": {"notes": ["Its formation energy is from fcc Pd (space group Fm-3m, ferromagnetic in vdW-DF2, unlike the real metal) and H₂ molecules."]}}, {"method": "vdW-DF3-opt2", "program": "VASP 6.6.1", "values": {"formation energy": -0.067}, "volume_above_measured_percent": 1.5, "notes_on_the_results": {"notes": ["Its formation energy is from fcc Pd (space group Fm-3m, ferromagnetic in vdW-DF3-opt2, unlike the real metal) and H₂ molecules."]}}], "meta-GGAs": [{"method": "LAK", "program": "VASP 6.6.1", "notes": ["Its formation energy is from fcc Pd (space group Fm-3m, ferromagnetic in LAK, unlike the real metal) and H₂ molecules."], "values": {"formation energy": -0.043}, "volume_above_measured_percent": 7.7}, {"method": "MS2", "program": "VASP 6.6.1", "values": {"formation energy": -0.017}, "volume_above_measured_percent": -0.2, "notes_on_the_results": {"notes": ["Its formation energy is from fcc Pd (space group Fm-3m, ferromagnetic in MS2, unlike the real metal) and H₂ molecules."]}}, {"method": "OFR2", "program": "VASP 6.6.1", "notes": ["In our tests this functional took one or more elements, which it isn't run on, to energies that seem too low by over 0.1 eV per atom. A compound could do the same."], "values": {"formation energy": -0.081}, "volume_above_measured_percent": -0.3, "notes_on_the_results": {"notes": ["Its formation energy is from fcc Pd (space group Fm-3m, ferromagnetic in OFR2, unlike the real metal) and H₂ molecules."]}}, {"method": "revTPSS", "program": "VASP 6.6.1", "notes": ["In our tests this functional took one or more elements, which it isn't run on, to energies that seem too low by over 0.1 eV per atom. A compound could do the same."], "values": {"formation energy": -0.002}, "volume_above_measured_percent": -0.3, "notes_on_the_results": {"notes": ["Its formation energy is from fcc Pd (space group Fm-3m, ferromagnetic in revTPSS, unlike the real metal) and H₂ molecules."]}}, {"method": "r²SCAN", "program": "our DFT code", "notes": ["Its formation energy is from fcc Pd (space group Fm-3m, ferromagnetic in r²SCAN, unlike the real metal; the moments lower it by about 10 meV per atom) and H₂ molecules."], "values": {"formation energy": -0.059, "cohesive energy": 3.28}, "volume_above_measured_percent": 1.2, "vCPU_hours": 0.057, "longest_run": "Our DFT code, r²SCAN relaxation (2 atoms, 17×17×17 k-mesh, spin-polarised, 5 steps): 14 s on 4 vCPUs (Intel Xeon)"}, {"method": "r²SCAN", "program": "VASP 6.6.1", "notes": ["Its formation energy is from fcc Pd (space group Fm-3m, ferromagnetic in r²SCAN, unlike the real metal; the moments lower it by about 10 meV per atom) and H₂ molecules."], "values": {"formation energy": -0.06, "cohesive energy": 3.27}, "volume_above_measured_percent": 1.3}, {"method": "r²SCAN+D3", "program": "our DFT code", "notes": ["Its formation energy is from fcc Pd (space group Fm-3m, ferromagnetic in r²SCAN+D3, unlike the real metal; the moments lower it by about 10 meV per atom) and H₂ molecules."], "values": {"formation energy": -0.086}, "volume_above_measured_percent": -0.6, "vCPU_hours": 0.054, "longest_run": "Our DFT code, r²SCAN+D3 relaxation (2 atoms, 17×17×17 k-mesh, spin-polarised, 5 steps): 14 s on 4 vCPUs (Intel Xeon)"}, {"method": "r²SCAN+D4", "program": "our DFT code", "notes": ["Its formation energy is from fcc Pd (space group Fm-3m, ferromagnetic in r²SCAN+D4, unlike the real metal; the moments lower it by about 10 meV per atom) and H₂ molecules."], "values": {"formation energy": -0.142}, "volume_above_measured_percent": -1.2, "vCPU_hours": 0.044, "longest_run": "Our DFT code, r²SCAN+D4 single point with band energies (2 atoms, 14×14×14 k-mesh, bands at 376 k-points): 9 s on 4 vCPUs (Intel Xeon)"}, {"method": "r²SCAN+rVV10", "program": "our DFT code", "values": {"formation energy": -0.077, "cohesive energy": 3.47}, "volume_above_measured_percent": 0.0, "vCPU_hours": 0.077, "longest_run": "Our DFT code, r²SCAN+rVV10 relaxation (2 atoms, 17×17×17 k-mesh, spin-polarised, 5 steps): 16 s on 4 vCPUs (Intel Xeon)", "notes_on_the_results": {"notes": ["Its formation energy is from fcc Pd (space group Fm-3m, ferromagnetic in r²SCAN+rVV10, unlike the real metal; the moments lower it by about 10 meV per atom) and H₂ molecules."]}}, {"method": "SCAN", "program": "VASP 6.6.1", "notes": ["Its formation energy is from fcc Pd (space group Fm-3m, ferromagnetic in SCAN, unlike the real metal) and H₂ molecules."], "values": {"formation energy": -0.066}, "volume_above_measured_percent": 0.1}], "hybrid functionals": [{"method": "B3LYP", "program": "our DFT code", "values": {"formation energy": 0.009}, "volume_above_measured_percent": 6.2, "vCPU_hours": 1.1, "longest_run": "Our DFT code, B3LYP relaxation (2 atoms, 14×14×14 k-mesh, 5 steps): 97 s on 16 vCPUs (AMD EPYC)", "notes_on_the_results": {"notes": ["Its formation energy is from fcc Pd (space group Fm-3m, ferromagnetic in the lowest state that our search found in B3LYP, unlike the real metal) and H₂ molecules."]}}, {"method": "HSE06", "program": "our DFT code", "values": {"formation energy": -0.131}, "volume_above_measured_percent": 0.4, "vCPU_hours": 1.1, "longest_run": "Our DFT code, HSE06 single point (2 atoms, 14×14×14 k-mesh, spin-polarised): 84 s on 16 vCPUs (AMD EPYC)", "notes_on_the_results": {"notes": ["Its formation energy is from fcc Pd (space group Fm-3m, ferromagnetic in the lowest state that our search found in HSE06, unlike the real metal; the moments lower it by about 50 meV per atom) and H₂ molecules."]}}, {"method": "HSE06+D3", "program": "our DFT code", "values": {"formation energy": -0.168}, "volume_above_measured_percent": -4.1, "vCPU_hours": 0.88, "longest_run": "Our DFT code, HSE06+D3 relaxation (2 atoms, 14×14×14 k-mesh, 5 steps): 76 s on 16 vCPUs (AMD EPYC)", "notes_on_the_results": {"notes": ["Its formation energy is from fcc Pd (space group Fm-3m, ferromagnetic in the lowest state that our search found in HSE06+D3, unlike the real metal; the moments lower it by about 50 meV per atom) and H₂ molecules."]}}, {"method": "HSEsol", "program": "our DFT code", "values": {"formation energy": -0.203}, "volume_above_measured_percent": -2.3, "vCPU_hours": 0.92, "longest_run": "Our DFT code, HSEsol relaxation (2 atoms, 14×14×14 k-mesh, 5 steps): 63 s on 16 vCPUs (AMD EPYC)", "notes_on_the_results": {"notes": ["Its formation energy is from fcc Pd (space group Fm-3m, ferromagnetic in the lowest state that our search found in HSEsol, unlike the real metal) and H₂ molecules."]}}, {"method": "PBE0", "program": "our DFT code", "values": {"formation energy": -0.142}, "volume_above_measured_percent": 0.6, "vCPU_hours": 0.93, "longest_run": "Our DFT code, PBE0 relaxation (2 atoms, 14×14×14 k-mesh, 4 steps): 83 s on 16 vCPUs (Intel Xeon)", "notes_on_the_results": {"notes": ["Its formation energy is from fcc Pd (space group Fm-3m, ferromagnetic in the lowest state that our search found in PBE0, unlike the real metal) and H₂ molecules."]}}, {"method": "r²SCAN0", "program": "our DFT code", "values": {"formation energy": -0.137}, "volume_above_measured_percent": -0.6, "vCPU_hours": 1.0, "longest_run": "Our DFT code, r²SCAN0 relaxation (2 atoms, 14×14×14 k-mesh, 5 steps): 80 s on 16 vCPUs (AMD EPYC)", "notes_on_the_results": {"notes": ["Its formation energy is from fcc Pd (space group Fm-3m, ferromagnetic in the lowest state that our search found in r²SCAN0, unlike the real metal) and H₂ molecules."]}}, {"method": "r²SCANh", "program": "our DFT code", "values": {"formation energy": -0.092}, "volume_above_measured_percent": 0.5, "vCPU_hours": 0.94, "longest_run": "Our DFT code, r²SCANh single point (2 atoms, 14×14×14 k-mesh, spin-polarised): 69 s on 16 vCPUs (Intel Xeon)", "notes_on_the_results": {"notes": ["Its formation energy is from fcc Pd (space group Fm-3m, ferromagnetic in the lowest state that our search found in r²SCANh, unlike the real metal) and H₂ molecules."]}}]}}